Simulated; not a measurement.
{"material": "amorphous SiO₂/largely crystalline HfO₂ with an oxide layer of 75% Ba and 25% Ta", "family": "dipole layers between amorphous silica and largely crystalline hafnia", "design": {"dopant": "Ta", "codopant": "Ba", "share": 75}, "added_cations_1e14_per_cm2": {"Ba": 5.44, "Ta": 1.81}, "method": "Learned potentials made this structure. NEP89 quenched the two films, and PET-MAD relaxed them, and then, with every mass set to 25 u, melted the middle of the stack at 5000 K, held it at 3200 K for 4.5 ps, cooled it to 1400 K in 9 ps and then to 100 K, and relaxed it. r²SCAN at 500 eV (PAW, Γ point, dipole correction) then relaxed it for up to 12 steps, towards 0.12 eV/Å. Atoms tagged 0 stayed where the potentials put them, and those tagged 2 moved as one body. The undoped stacks' and crystalline oxides' values were calculated beforehand in the DFT code, with the same PAW files. A threshold shift is the vacuum step of a blank, which is the same stack with a layer of HfO₂, less this stack's.", "check_against_measurements": "This method missed its check: for six elements, differences between mean shifts were 0.32 V off, where 0.25 was allowed and predicting no change gives 0.44. That supports a large change's direction, and not its size. The other quantities are unchecked. No measured shift was compared for Ba.", "limits": "There is no silicon channel, gate metal or fixed charge, and the layer was put at the interface by hand. The potentials have no explicit long-range electrostatics. PET-MAD's energies favour large dipoles more than r²SCAN's do, so it probably exaggerates differences between layers. The slab's free faces can set its gap. The melt's height is fixed by an assumed volume for each oxide, which the added thickness mostly repeats.", "note": "This is one small glass. Its step scatters from glass to glass by 0.6 to 1.2 V, depending on the layer, so only the mean of many is a prediction. A state's shares are as the DFT code divides it among the atoms, and another division would give other shares.", "zero_of_the_shifts": "The blank only adds HfO₂ to HfO₂, which should shift nothing, yet its vacuum step lies 0.26 ± 0.05 V from that of the stack with no layer, for an unknown cause. So the zero of these shifts is unsure by about that much, and those from the blank were mostly more negative than the measured ones.", "threshold_shift_of_all_cells_V": {"mean": -1.09, "standard_error": 0.079, "cells": 127, "mean_from_the_stack_with_no_layer": -0.825}, "r2SCAN": {"vacuum_step_hafnia_less_silica_eV": -0.857, "slab_gap_eV": 3.864, "highest_filled_state_shares": {"Si": 0.02, "O": 0.96, "Hf": 0.0, "Ba": 0.01, "Ta": 0.0}, "lowest_empty_state_shares": {"Si": 0.0, "O": 0.35, "Hf": 0.24, "Ba": 0.01, "Ta": 0.4}, "threshold_shift_V": -0.516, "largest_force_left_eV_per_angstrom": 1.514, "dopants": {"Ba": {"effective_coordination_number": 5.76, "oxygen_bond_angstrom": 2.697, "share_of_its_oxygens_on_Si": 0.61, "share_of_its_oxygens_on_Hf": 0.39}, "Ta": {"effective_coordination_number": 5.15, "oxygen_bond_angstrom": 1.966, "share_of_its_oxygens_on_Si": 0.17, "share_of_its_oxygens_on_Hf": 0.75}}, "Si_O_Si_bridges": 43, "oxygens_on_one_Si": 10, "O_O_bonds": 0}, "structure_from_the_learned_potentials": {"cell_angstrom": [10.5, 10.5, 29.0], "elements": "Si Si Si O Si O Si O O O O Si Si Si Si O O Si O Si Si O O Si O Si O O Si O O Si O Si O Si Si O Si Si Si O O O O O O O O Si O O O O Si O O O O O O O O O O O O O O O O O O Hf Hf O O O O O O O O O Hf O O O O O O O O Hf O O O Hf O Hf O O Hf O Hf Hf Hf O O O Hf O O Hf Hf O O Hf O O Hf Hf O O O Hf Hf O O Hf Hf O Hf O O O O Hf Hf O O Hf O O Ba Ta Ba O Ba Ta O Ba Ba O O O O O O Ba O O O", "tags": "1011110001110111010111011010011010000100011100000101010010010000010101112111121121112221222121112212112211222222221122221121211112112121121212211111111111111111111", "positions_angstrom": [[2.929, 7.486, 12.077], [4.583, 10.281, 5.945], [4.639, 6.245, 10.251], [0.766, 0.498, 11.278], [7.483, 0.526, 13.318], [8.356, 4.102, 9.877], [7.96, 3.932, 8.331], [3.571, 0.845, 5.187], [2.392, 4.998, 7.449], [1.507, 4.04, 13.251], [5.856, 6.979, 9.456], [9.077, 7.094, 11.997], [2.43, 1.911, 5.704], [5.244, 2.398, 13.146], [4.426, 3.234, 10.34], [2.847, 0.507, 9.581], [4.439, 0.126, 7.548], [1.79, 4.476, 11.713], [9.932, 1.533, 7.203], [9.459, 4.177, 11.052], [10.118, 1.337, 12.139], [4.484, 7.165, 11.573], [4.771, 2.489, 8.726], [1.694, 10.05, 10.296], [5.125, 4.706, 10.348], [3.667, 1.329, 8.35], [3.279, 6.398, 9.419], [2.744, 3.464, 5.276], [8.448, 7.494, 6.502], [4.438, 1.256, 14.055], [2.357, 8.853, 11.278], [3.612, 7.319, 6.232], [2.185, 6.071, 11.805], [7.721, 10.218, 5.763], [0.664, 5.128, 5.583], [2.115, 6.365, 8.28], [6.062, 6.389, 7.97], [9.43, 2.712, 11.72], [2.249, 4.91, 5.824], [8.604, 1.15, 8.057], [9.87, 1.815, 5.599], [2.905, 3.59, 10.842], [0.742, 9.216, 9.261], [9.346, 7.714, 10.434], [9.361, 3.34, 5.262], [0.924, 1.578, 5.135], [7.606, 2.42, 7.872], [9.434, 7.773, 7.78], [8.337, 8.736, 5.461], [10.309, 7.87, 9.136], [4.711, 6.505, 7.11], [5.021, 2.265, 11.496], [7.852, 10.403, 7.376], [6.872, 2.046, 13.319], [9.651, 4.77, 6.006], [9.295, 4.494, 7.578], [0.738, 6.553, 9.043], [6.132, 10.405, 5.418], [3.072, 6.178, 5.176], [9.059, 5.442, 11.962], [4.128, 8.732, 5.646], [7.008, 7.414, 7.196], [8.808, 6.131, 5.671], [6.715, 4.896, 7.96], [2.352, 7.602, 7.242], [10.215, 7.593, 13.008], [8.712, 0.802, 5.02], [3.102, 7.801, 13.627], [2.51, 1.845, 7.331], [8.811, 0.736, 9.566], [7.608, 7.575, 12.383], [0.528, 4.359, 10.693], [8.651, 1.654, 23.907], [3.222, 6.913, 19.85], [8.737, 10.4, 19.836], [5.062, 2.045, 17.005], [7.456, 8.852, 19.639], [8.621, 3.404, 21.952], [5.033, 3.827, 13.801], [2.112, 0.615, 18.463], [0.966, 8.64, 23.98], [4.47, 7.028, 18.178], [6.692, 3.511, 18.82], [1.606, 3.355, 18.539], [4.775, 5.142, 22.436], [8.654, 8.646, 23.916], [8.618, 10.393, 21.96], [2.222, 8.687, 19.097], [5.895, 3.395, 22.14], [3.405, 1.646, 23.919], [8.624, 6.904, 21.951], [4.558, 1.468, 20.221], [0.651, 6.898, 22.151], [3.631, 1.299, 15.871], [10.067, 10.204, 18.192], [9.48, 5.112, 20.239], [3.406, 8.637, 23.907], [7.365, 6.895, 23.533], [0.364, 1.6, 13.566], [10.031, 5.15, 22.438], [7.66, 0.633, 17.952], [4.566, 8.612, 20.322], [7.359, 3.4, 23.533], [3.372, 6.876, 21.959], [8.802, 7.046, 19.741], [3.426, 10.307, 19.784], [10.031, 8.645, 22.449], [3.365, 10.399, 21.962], [3.366, 3.386, 21.953], [3.404, 5.133, 23.913], [10.032, 1.648, 22.445], [0.964, 1.648, 23.975], [0.962, 5.148, 23.971], [7.362, 10.397, 23.541], [5.945, 8.402, 18.423], [5.504, 5.063, 16.573], [0.643, 3.398, 22.154], [2.116, 10.393, 23.55], [6.216, 8.643, 23.964], [0.644, 10.395, 22.167], [8.447, 3.241, 19.891], [5.59, 5.212, 18.495], [6.21, 5.146, 23.962], [2.488, 10.096, 16.107], [8.652, 5.154, 23.903], [0.449, 4.971, 18.238], [5.933, 1.51, 18.77], [7.118, 8.571, 16.737], [7.391, 1.492, 20.251], [2.114, 6.889, 23.543], [8.536, 9.977, 16.565], [4.928, 10.175, 18.323], [4.774, 1.647, 22.442], [9.862, 8.677, 20.37], [6.212, 1.652, 23.966], [9.947, 1.685, 20.165], [6.988, 6.503, 18.932], [4.782, 8.641, 22.44], [0.488, 1.842, 18.263], [5.89, 10.396, 22.156], [2.448, 2.736, 15.538], [2.115, 3.394, 23.541], [5.897, 6.892, 22.142], [4.489, 5.299, 20.199], [7.174, 9.482, 10.294], [0.501, 3.104, 14.914], [1.139, 9.554, 13.829], [9.384, 3.918, 14.666], [5.819, 8.086, 13.983], [1.337, 9.16, 17.349], [7.853, 0.24, 14.885], [9.752, 6.537, 15.335], [7.115, 3.279, 15.721], [0.01, 1.814, 16.278], [9.687, 6.651, 18.032], [10.258, 9.111, 15.997], [8.878, 0.316, 12.455], [6.386, 10.075, 12.684], [9.475, 3.42, 18.2], [3.32, 5.285, 15.221], [1.638, 5.951, 19.434], [1.686, 7.524, 16.71], [0.831, 4.717, 16.217]]}, "structure_after_r2SCAN": {"cell_angstrom": [10.5, 10.5, 29.0], "elements": "Si Si Si O Si O Si O O O O Si Si Si Si O O Si O Si Si O O Si O Si O O Si O O Si O Si O Si Si O Si Si Si O O O O O O O O Si O O O O Si O O O O O O O O O O O O O O O O O O Hf Hf O O O O O O O O O Hf O O O O O O O O Hf O O O Hf O Hf O O Hf O Hf Hf Hf O O O Hf O O Hf Hf O O Hf O O Hf Hf O O O Hf Hf O O Hf Hf O Hf O O O O Hf Hf O O Hf O O Ba Ta Ba O Ba Ta O Ba Ba O O O O O O Ba O O O", "tags": "1011110001110111010111011010011010000100011100000101010010010000010101112111121121112221222121112212112211222222221122221121211112112121121212211111111111111111111", "positions_angstrom": [[2.916, 7.448, 12.022], [4.583, 10.281, 5.945], [4.654, 6.185, 10.246], [0.778, 0.469, 11.189], [7.475, 0.552, 13.177], [8.312, 4.147, 9.875], [7.96, 3.932, 8.331], [3.571, 0.845, 5.187], [2.392, 4.998, 7.449], [1.596, 3.939, 13.0], [5.866, 6.948, 9.463], [9.277, 7.149, 11.978], [2.43, 1.911, 5.704], [5.11, 2.293, 12.985], [4.405, 3.21, 10.256], [2.864, 0.494, 9.55], [4.439, 0.126, 7.548], [1.797, 4.467, 11.487], [9.932, 1.533, 7.203], [9.498, 4.197, 10.964], [10.09, 1.306, 12.011], [4.483, 7.091, 11.565], [4.771, 2.489, 8.726], [1.712, 10.028, 10.231], [5.164, 4.65, 10.361], [3.667, 1.329, 8.35], [3.311, 6.371, 9.386], [2.744, 3.464, 5.276], [8.448, 7.494, 6.502], [4.398, 1.206, 14.032], [2.417, 8.832, 11.186], [3.612, 7.319, 6.232], [2.16, 6.05, 11.688], [7.721, 10.218, 5.763], [0.664, 5.128, 5.583], [2.115, 6.365, 8.28], [6.062, 6.389, 7.97], [9.466, 2.72, 11.604], [2.249, 4.91, 5.824], [8.604, 1.15, 8.057], [9.87, 1.815, 5.599], [2.884, 3.635, 10.59], [0.774, 9.224, 9.174], [9.379, 7.792, 10.417], [9.361, 3.34, 5.262], [0.924, 1.578, 5.135], [7.606, 2.42, 7.872], [9.434, 7.773, 7.78], [8.337, 8.736, 5.461], [10.328, 7.897, 9.11], [4.711, 6.505, 7.11], [4.762, 2.113, 11.381], [7.852, 10.403, 7.376], [6.745, 1.997, 12.953], [9.651, 4.77, 6.006], [9.295, 4.494, 7.578], [0.746, 6.573, 9.047], [6.132, 10.405, 5.418], [3.072, 6.178, 5.176], [9.244, 5.507, 11.857], [4.128, 8.732, 5.646], [7.008, 7.414, 7.196], [8.808, 6.131, 5.671], [6.715, 4.896, 7.96], [2.352, 7.602, 7.242], [10.466, 7.675, 12.903], [8.712, 0.802, 5.02], [3.125, 7.75, 13.566], [2.51, 1.845, 7.331], [8.805, 0.72, 9.551], [7.848, 7.536, 12.56], [0.537, 4.326, 10.48], [9.228, 2.088, 23.445], [3.833, 7.311, 19.398], [9.264, 10.833, 19.372], [5.258, 2.447, 16.665], [7.989, 9.187, 19.3], [9.198, 3.839, 21.49], [4.958, 3.77, 13.533], [2.796, 1.254, 18.154], [1.543, 9.074, 23.518], [5.097, 7.492, 17.716], [7.237, 3.901, 18.231], [2.192, 3.928, 17.95], [5.352, 5.576, 21.975], [9.231, 9.081, 23.454], [9.195, 10.828, 21.498], [2.646, 9.034, 18.727], [6.472, 3.83, 21.678], [3.982, 2.081, 23.457], [9.201, 7.338, 21.489], [5.157, 1.8, 19.794], [1.228, 7.333, 21.689], [3.808, 1.323, 16.028], [10.593, 10.577, 17.749], [10.029, 5.582, 19.712], [3.984, 9.072, 23.445], [7.942, 7.33, 23.071], [0.298, 1.582, 13.438], [10.608, 5.585, 21.976], [7.955, 0.658, 17.643], [5.115, 9.023, 19.875], [7.936, 3.834, 23.071], [3.949, 7.31, 21.497], [9.306, 7.548, 19.396], [3.906, 10.669, 19.387], [10.608, 9.08, 21.988], [3.942, 10.833, 21.5], [3.943, 3.821, 21.491], [3.982, 5.568, 23.451], [10.608, 2.082, 21.983], [1.541, 2.082, 23.513], [1.538, 5.582, 23.509], [7.939, 10.832, 23.079], [6.561, 8.902, 17.928], [6.064, 5.61, 15.954], [1.22, 3.832, 21.692], [2.693, 10.828, 23.088], [6.792, 9.078, 23.502], [1.221, 10.829, 21.705], [9.012, 3.678, 19.396], [6.196, 5.677, 17.931], [6.787, 5.581, 23.5], [2.662, 9.988, 16.073], [9.228, 5.589, 23.442], [1.068, 5.502, 17.872], [6.415, 1.933, 18.317], [7.657, 8.825, 16.234], [7.934, 1.962, 19.743], [2.691, 7.324, 23.082], [9.136, 10.464, 16.145], [5.278, 10.556, 17.768], [5.351, 2.082, 21.981], [10.407, 9.155, 19.956], [6.789, 2.087, 23.504], [10.475, 2.132, 19.648], [7.682, 6.887, 18.314], [5.36, 9.076, 21.978], [1.096, 2.327, 17.677], [6.467, 10.831, 21.694], [2.27, 2.466, 15.638], [2.692, 3.828, 23.08], [6.474, 7.326, 21.68], [5.16, 5.747, 19.711], [7.209, 9.438, 10.33], [0.513, 3.325, 14.597], [1.682, 9.894, 13.681], [9.45, 4.106, 14.216], [5.895, 7.984, 14.091], [1.514, 8.844, 17.139], [8.011, 0.669, 14.683], [9.678, 6.805, 15.148], [7.181, 3.487, 15.096], [-0.145, 2.078, 15.987], [10.555, 7.574, 17.778], [10.626, 9.206, 15.614], [8.813, 0.312, 12.234], [6.421, 9.963, 12.735], [10.091, 3.925, 17.761], [3.497, 5.289, 15.012], [2.217, 6.299, 19.24], [2.202, 7.183, 16.534], [0.988, 4.836, 15.7]]}, "run_times": ["melt and quench of 2 cells with the learned potential PET-MAD, 64 runs (163 atoms): 2,052 to 5,131 s each on 4 vCPUs (AMD EPYC, Intel Xeon).", "r²SCAN relaxation, 128 runs (163 atoms): 124 to 1,197 s each on 16 vCPUs (AMD EPYC, Intel Xeon).", "HSE06 single point, 4 runs (163 atoms): 412 to 1,347 s each on 16 vCPUs (AMD EPYC, Intel Xeon)."]}